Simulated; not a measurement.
{"formula": "CaY5In4", "space_group": "P4/mmm", "property": "orbital make-up of the electronic states", "method": {"name": "r²SCAN, with Löwdin's projections of the states", "program": "our DFT code", "known_error": "In our tests on 61 crystals, our DFT code and VASP agreed within 0.05 eV on a centre and 1 point on a share nine times in ten, but another choice of orbitals often changes a share by 10 to 60% of itself, and typically moves a centre by 0.1 eV, or by 0.3 for an early metal's d and 0.7 for a metal's p."}, "notes": ["Our DFT code projects the states on free atoms' orbitals, made orthogonal by Löwdin's method, and our own script averages over energy, so counts and shares are approximate.", "A shell's centre is the mean energy of the middle 80% of its filled states, over all its element's atoms, and its marks are the means around their 10% and 90% points. Its count includes its share of the bonds, so a formally empty shell has one too.", "Energies are from the Fermi level, and states are counted down to −17 eV. A shell may have gaps between its marks, so its centre is a mean and needn't be a level. Weight in a distant band can pull a mark far out, and the centre too.", "Densities of states are of both spins, and are converged to about 5%, except beside narrow peaks and in dips. Those at the Fermi level are averaged over about 0.1 eV, so beside a steep edge they take in its tail.", "The rest of the states lies in shells that aren't named, such as most elements' outer s, or in no orbital, as between the atoms. Most metals' empty p shells aren't projected on, so their neighbours' counts and shares take in part of that weight.", "The empty d shell of Ca is projected on for the shares, and not for the counts.", "The d shells of Ca and Y are wide enough to take in part of the neighbours' states, so their weight in the filled states and at the Fermi level can be too high.", "These states are calculated without spin–orbit coupling, which would split In 5p."], "caution": "The crystal's structure or ground state is in some doubt; see the notes after the results.", "structure": {"cell": {"a": 3.712, "c": 20.882}, "sites": [["Ca", "1a", 0, 0, 0], ["Y", "1d", 0.5, 0.5, 0.5], ["Y", "2h", 0.5, 0.5, 0.1327], ["Y", "2h", 0.5, 0.5, 0.3166], ["In", "2g", 0, 0, 0.2228], ["In", "2g", 0, 0, 0.4083]], "relaxed_in": "r²SCAN", "starting_structure": "a calculated one from the Alexandria database"}, "values": {"filled_shells": {"Y 4d": {"electrons_per_atom": 2.1, "centre_eV": -1.71, "lower_mark_eV": -5.3, "upper_mark_eV": -0.3}, "In 5s": {"electrons_per_atom": 1.2, "centre_eV": -5.9, "lower_mark_eV": -7.3, "upper_mark_eV": -3.2}, "In 5p": {"electrons_per_atom": 2.2, "centre_eV": -2.2, "lower_mark_eV": -5.1, "upper_mark_eV": -0.7}}, "states_at_the_fermi_level_per_eV_per_atom": 0.52, "mean_states_per_eV_per_atom_in_ranges_from_the_fermi_level": {"−1.5 to 0 eV": 0.65, "−0.3 to 0 eV": 0.57, "0 to 0.3 eV": 0.68, "0 to 1.5 eV": 1.1}, "shares_at_the_fermi_level_percent": {"Y 4d": 63, "In 5p": 14, "Ca 3d": 11, "In 5s": 2, "the rest": 10}, "states_at_the_fermi_level_per_eV_per_atom_of_its_element": {"Ca 3d": 0.58, "Y 4d": 0.65, "In 5s": 0.029, "In 5p": 0.18}}, "ground_state": {"method": "r²SCAN", "program": "our DFT code", "energy_above_hull_meV_per_atom": 119, "magnetic_order": "antiferromagnetic", "kind_of_order_is_decided_in_this_method": false}, "notes_on_the_results": {"notes": ["Within 1.5 eV of the Fermi level the density of states, per eV and atom and averaged over about 0.1 eV, is highest (1.38) at +0.90 eV. Within 1.5 eV of the Fermi level it is lowest (0.50) at −0.05 eV.", "The remaining notes are on the crystal's structure and ground state.", "Started from a learned potential's guess instead, DFT relaxes the crystal into another form, with space group P4/mmm and 28.67 Å³ per atom, which is 4 meV per atom lower.", "The magnetic order is undecided, since the lowest states are too close to rank with confidence. DFT often gives a metal weak moments that the real one lacks, so this one's may not be real."]}, "run_times": {"this_property": ["Our DFT code, r²SCAN single point with density of states, 4 runs (20 atoms, 250 k-points, 1,458-point k-mesh for the density of states, spin-polarised): 3.0 to 4.8 min each on 16 vCPUs (AMD EPYC), summing to 16 min.", "Of these, the runs added for the analysis of the shells (methods run: r²SCAN) used 2.4 vCPU-hours.", "Of these, the runs added for the analysis of the Fermi level (methods run: r²SCAN) used 2.0 vCPU-hours.", "A calculation may also rest on runs that weren't added for it."]}}